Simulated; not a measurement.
{"formula": "FeTiO3", "space_group": "Cc", "property": "Bader charges", "method": {"name": "r²SCAN+U (U = 2.5 eV on Fe and 1.4 eV on Ti), with Bader's analysis of the density", "program": "our DFT code", "known_error": "In our tests on over 100 crystals, our DFT code's and VASP's mean charges of an element differed by 0.01 e in the median, and by about 0.3 e at most, in perchlorates, where our DFT code's match a calculation with all the electrons."}, "notes": ["A Bader charge is not an oxidation state: in a salt it's usually smaller, and in an alloy it also counts how the atoms share the space.", "Our own script averages the atoms' charges, and gives any maximum of the density on a bond between two like atoms of a non-metal or metalloid to those atoms.", "The remaining notes are on the crystal's structure and ground state.", "The measured crystal that matches it was made under high pressure, and may be only metastable at normal pressure.", "A real form can lie above another if it is made at high pressure or temperature. DFT can also misrank two forms, as r²SCAN puts rutile above anatase, and hcp Co above bcc.", "In our tests on oxides, the gap in r²SCAN with a U missed measured ones by 0.5 eV on average, and was about as often too wide as too narrow.", "r²SCAN+U can choose the wrong magnetic order, or give one to a crystal that really has none.", "With a U, an order of the d orbitals can distort a crystal far more than it really does."], "caution": "The crystal's structure or ground state is in some doubt; see the notes after the results.", "values": {"mean_charges_e": {"Fe": 1.49, "Ti": 2.36, "O": -1.28}, "mean_basin_volumes_Å3": {"Fe": 9.4, "Ti": 7.0, "O": 12.1}}, "structure": {"cell": {"a": 8.855, "b": 5.16, "c": 5.444, "beta": 122.16}, "sites": [["Fe", "4a", 0, 0.2461, 0], ["Ti", "4a", 0.2087, 0.2448, 0.6403], ["O", "4a", 0.1236, 0.4367, 0.833], ["O", "4a", 0.2498, 0.0687, 0.3311], ["O", "4a", 0.4432, 0.3692, 0.8179]], "relaxed_in": "r²SCAN+U (U = 2.5 eV on Fe and 1.4 eV on Ti)", "starting_structure": "a measured one from the Crystallography Open Database"}, "ground_state": {"method": "r²SCAN+U", "program": "our DFT code", "energy_above_hull_meV_per_atom": 25, "magnetic_order": "antiferromagnetic"}, "notes_on_the_results": {"notes": ["The remaining notes are on the crystal's structure and ground state.", "The crystal's relaxation began in space group R3c with 10 atoms in the primitive cell, and didn't keep that symmetry.", "The crystal lies 25 meV per atom above another structure of this formula, one from the Materials Project in space group P-1."]}, "run_times": {"this_property": ["Our DFT code, r²SCAN+U single point with Bader charges (10 atoms, 392 k-points, spin-polarised): 66 s on 16 vCPUs (AMD EPYC)."]}}